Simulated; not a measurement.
{"formula": "LaAgPoS", "space_group": "R-3m", "property": "refractive index and optical absorption", "method": {"name": "r²SCAN with spin–orbit coupling, by independent particles, with the shift that would give HSE06's gap without the coupling, and without excitons, local fields or phonons", "program": "dft", "known_error": "In our tests it missed 15 measured gaps of compounds of Tl, Pb or Bi by 0.4 eV on average, mostly too low, and eight refractive indices were 4% too high."}, "notes": ["Each transition is smeared by 0.1 eV, which limits how well an onset is placed.", "r²SCAN misplaces the f levels of La, so the transitions from or to them are unreliable.", "The remaining notes are on the crystal's structure and ground state.", "Nearly all the compounds of Po from which the hull is built are copies of like elements' compounds, so a missing competing phase is likelier than usual.", "Without spin–orbit coupling, the gap in r²SCAN+rVV10 of a compound of Pb, Bi or Po can be far wider than the real one, as it is in PbTe and Bi₂Te₃.", "With spin–orbit coupling a gap in r²SCAN+rVV10 is usually too narrow, so it needn't be nearer the real one than the gap without."], "structure": {"cell": {"a": 4.73, "c": 35.89}, "sites": [["La", "6c", 0, 0, 0.1159], ["Ag", "6c", 0, 0, 0.3087], ["Po", "6c", 0, 0, 0.3899], ["S", "6c", 0, 0, 0.1964]], "relaxed_in": "r²SCAN+rVV10", "starting_structure": "a guess, made by putting other elements into another crystal's structure, with its cell estimated from like compounds, by learned potentials and a fit to DFT's volumes"}, "values": {"refractive_index_at_long_wavelengths": 3.04, "electronic_permittivity": 9.23, "refractive_index_at_589_nm": 3.83, "refractive_index_at_589_nm_by_polarisation": {"across c": 3.74, "along c": 4.0}, "birefringence_at_long_wavelengths": 0.035, "birefringence_at_589_nm": 0.265, "abbe_number": null, "onset_of_direct_absorption_at_1_per_μm_eV": 1.57, "onset_above_band_gap_eV": 0.24, "onset_of_direct_absorption_at_10_per_μm_eV": 1.98, "direct_absorption_at_589_nm_per_μm": 15, "efficiency_of_an_ideal_solar_cell_0.5_μm_thick_by_direct_absorption_percent": 25.1}, "ground_state": {"method": "r²SCAN+rVV10", "program": "dft", "energy_above_hull_meV_per_atom": 56, "magnetic_order": "none"}, "notes_on_the_results": {"notes": ["Every transition is moved up by 0.31 eV, which without the coupling would make the least direct gap 2.02 eV, as in HSE06. The coupling narrows r²SCAN's least direct gap by 0.50 eV, to 1.21 eV, which the shift makes 1.52 eV. It narrows r²SCAN's band gap by 0.58 eV, and the same change turns the 1.91 eV in HSE06 into 1.34 eV.", "Some polarisation reaches 1 per μm at 1.54 eV, and at 1.76 eV all of them do, a spread of 0.22 eV. By axis, it is first reached at 1.54 eV across c and 1.76 eV along c.", "Up to 9 eV, the mean ε₂, smoothed by 0.1 eV, has peaks of 9.4 at 2.6 eV and 10 at 5.0 eV.", "Light of 589 nm lies above the direct gap, so the index there is the real part of a complex one, which we haven't tested and which can change fast with the wavelength. The mean index doesn't rise from 656 nm to 486, where it is 3.79 and 3.69, so it has no Abbe number.", "Sunlight (AM1.5G) offers 35.1 mA/cm² above the band gap of 1.34 eV, of which a film 500 nm thick on a mirror, with no reflection at its front, absorbs 26.4 by direct transitions. With only the radiative loss of a perfect absorber with that gap, a film's efficiency would be 25.1%.", "Without the coupling, by the same functional and shift, absorption would reach 1 per μm at 2.03 eV, which is 0.12 eV above its band gap of 1.91 eV; the spread between polarisations would be 0.22 eV; at 589 nm the absorption would be 2.3 per μm and the index 3.64; a film's efficiency would be 20.2%.", "HSE06's own gap with the coupling is 1.22 eV, where this spectrum takes 1.34."]}, "run_times": {"this_property": ["r²SCAN single point, 2 runs (8 atoms): 7 s (49 k-points) and 22 s (200 k-points) on 4 vCPUs (Intel Xeon).", "r²SCAN single point with band energies, 4 runs (8 atoms, 49 k-points): from 7 s (bands at 4 k-points) to 20 s (bands at 57 k-points) on 4 vCPUs (Intel Xeon), summing to 51 s.", "HSE06 single point with band energies (8 atoms, 100 k-points, bands at 3 k-points): 72 s on 16 vCPUs (Intel Xeon).", "r²SCAN+SOC single point with band energies (8 atoms, 49 k-points, with a search for the band edges over many further k-points): 67 s on 16 vCPUs (AMD EPYC).", "r²SCAN+SOC single point with independent-particle optics (8 atoms, 169 k-points, 4,563-point k-mesh for the optics, 132 empty bands): 23 min on 32 vCPUs (Intel Xeon).", "r²SCAN single point with independent-particle optics (8 atoms, 169 k-points, 4,563-point k-mesh for the optics, 66 empty bands): 3.9 min on 16 vCPUs (Intel Xeon).", "r²SCAN single point with independent-particle optics (8 atoms, 100 k-points, 66 empty bands, k·p interpolation between the k-points): 5.5 min on 4 vCPUs (Intel Xeon).", "Together these used 14 vCPU-hours."]}}